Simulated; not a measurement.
{"formula": "NaGaNb(PO4)3", "space_group": "R3c", "property": "orbital make-up of the electronic states", "method": {"name": "r²SCAN, with Löwdin's projections of the states", "program": "our DFT code", "known_error": "In our tests on 61 crystals, our DFT code and VASP agreed within 0.05 eV on a centre and 1 point on a share nine times in ten, but another choice of orbitals often changes a share by 10 to 60% of itself, and typically moves a centre by 0.1 eV, or by 0.3 for an early metal's d and 0.7 for a metal's p."}, "notes": ["Our DFT code projects the states on free atoms' orbitals, made orthogonal by Löwdin's method, and our own script averages over energy, so counts and shares are approximate.", "A shell's centre is the mean energy of the middle 80% of its filled states, over all its element's atoms, and its marks are the means around their 10% and 90% points. Its count includes its share of the bonds, so a formally empty shell has one too.", "What a shell has below the lowest energy that is counted, as in the 2s bands of N, O and F, is left out, so its count can be short.", "Energies are from the valence-band top, and states are counted down to −12 eV, or −17 for Ga 4s. A shell may have gaps between its marks, so its centre is a mean and needn't be a level. Weight in a distant band can pull a mark far out, and the centre too.", "The shares of the highest filled and the lowest empty state are means over any states that are degenerate with them. Those within 0.3 eV can differ, since a flatter band nearby can outweigh that state.", "The rest of the states lies in shells that aren't named, such as most elements' outer s, or in no orbital, as between the atoms. Most metals' empty p shells aren't projected on, so their neighbours' counts and shares take in part of that weight.", "The remaining notes are on the crystal's structure and ground state.", "In a wide-gap oxide of Ti, V, Nb, Ta, Mo or W, the gap in r²SCAN is typically 0 to 15% below the measured edge of absorption, by our tests."], "values": {"filled_shells": {"Ga 4s": {"electrons_per_atom": 0.5, "centre_eV": -8.04, "lower_mark_eV": -9.4, "upper_mark_eV": -4.5}, "Ga 4p": {"electrons_per_atom": 0.8, "centre_eV": -5.57, "lower_mark_eV": -8.0, "upper_mark_eV": -2.5}, "Nb 4d": {"electrons_per_atom": 2.5, "centre_eV": -4.95, "lower_mark_eV": -8.6, "upper_mark_eV": -1.9}, "P 3p": {"electrons_per_atom": 1.0, "centre_eV": -5.29, "lower_mark_eV": -7.2, "upper_mark_eV": -2.4}, "O 2p": {"electrons_per_atom": 5.0, "centre_eV": -3.05, "lower_mark_eV": -6.9, "upper_mark_eV": -0.7}}, "shares_within_0.3_eV_of_the_valence_band_top_percent": {"O 2p": 98, "the rest": 1}, "shares_within_0.3_eV_of_the_conduction_band_bottom_percent": {"Nb 4d": 69, "O 2p": 21, "P 3p": 3, "the rest": 6}, "shares_of_the_highest_filled_state_percent": {"O 2p": 99, "the rest": 1}, "shares_of_the_lowest_empty_state_percent": {"Nb 4d": 70, "O 2p": 20, "P 3p": 3, "the rest": 7}}, "structure": {"cell": {"a": 8.578, "c": 21.887}, "sites": [["Na", "6a", 0, 0, 0.0019], ["Ga", "6a", 0, 0, 0.1423], ["Nb", "6a", 0, 0, 0.3543], ["P", "18b", 0.0103, 0.293, 0.2451], ["O", "18b", 0.0255, 0.1946, 0.9095], ["O", "18b", 0.0243, 0.2017, 0.1886], ["O", "18b", 0.1551, 0.4726, 0.9701], ["O", "18b", 0.1715, 0.4789, 0.251]], "relaxed_in": "r²SCAN", "starting_structure": "a calculated one from the Materials Project"}, "ground_state": {"method": "r²SCAN", "program": "our DFT code", "energy_above_hull_meV_per_atom": 3, "magnetic_order": "none"}, "run_times": {"this_property": ["Our DFT code, r²SCAN single point with density of states (36 atoms, 4×4×4 k-mesh, 8×8×8 k-mesh for the density of states): 1.7 min on 16 vCPUs (Intel Xeon)."]}}